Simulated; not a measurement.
{"formula": "LaSi", "space_group": "Pnma", "property": "relaxed structure and ground state", "method": {"name": "rVV10", "program": "VASP 6.6.1", "in_general": "The crystal is relaxed with density functional theory in VASP, a plane-wave PAW code, using rVV10, a nonlocal van der Waals functional, with spin. DFT starts from a learned potential's guess (PET-MAD or PET-OMat) where that lies near the starting structure, and from the starting structure too where the guess goes far. A few collinear magnetic orders are tried wherever a moment survives, and the relaxation keeps the starting symmetry unless such an order lowers it. All this is at 0 K, for perfectly ordered crystals, without zero-point energy, spin–orbit coupling or a Hubbard U. VASP gives the energies, forces and stresses, and our own optimiser moves the atoms and the cell, with the stress corrected for the finite cutoff."}, "structure": {"cell": {"a": 8.527, "b": 4.029, "c": 6.084}, "sites": [["La", "4c", 0.1797, 0.25, 0.113], ["Si", "4c", 0.0336, 0.25, 0.6175]], "relaxed_in": "rVV10", "starting_structure": "a measured one from the Crystallography Open Database", "before_relaxation": {"space_group": "Pnma", "cell": {"a": 8.38, "b": 3.99, "c": 6.02}, "sites": [["La", "4c", 0.1801, 0.25, 0.1136], ["Si", "4c", 0.0303, 0.25, 0.6087]]}}, "values": {"volume_Å3_per_atom": 26.13, "density_g_per_cm3": 5.31, "formation_energy_eV_per_atom": -0.66, "band_gap_eV": 0.0, "magnetic_order": "none"}, "measured": ["Measured at an unlisted temperature: a = 8.380 Å, b = 3.990 Å and c = 6.020 Å (Raman and Steinfink, Acta Crystallographica 22, 688, 1967; COD 2310388). The relaxed volume is 3.8% larger. In the measured cell, the relaxed fractional coordinates put every atom within 0.06 Å of its measured place."], "notes_on_the_results": {"notes": ["Relaxed LaSi: space group Pnma, 8 atoms in the primitive cell, 26.13 Å³ per atom, 5.31 g/cm³", "Neighbours: La has 7 Si at 3.17 to 3.33 Å and 8 La (4 at 3.84, 2 at 3.92 and 2 at 4.03 Å). Si has 2 Si at 2.54 Å (105° apart) and 7 La at 3.17 to 3.33 Å.", "Formation energy: −0.660 eV per atom, from double hcp La (space group P6_3/mmc) and Si (space group Fd-3m).", "Magnetism: no moments. No lower state came from starting with parallel spins.", "Band gap (rVV10): none, so it is a metal. The density of states at the Fermi level, averaged over about 0.1 eV, is 0.93 per eV per atom."]}, "run_times": {"this_calculation": ["VASP, rVV10 single point, 4 runs (8 atoms): from 40 s (45 k-points, spin-polarised, light settings) to 79 s (120 k-points, spin-polarised, light settings) on 16 vCPUs (AMD EPYC), summing to 3.9 min.", "The learned potential PET-OMat, finite-difference Hessian to precondition DFT's relaxation, 2 runs (8 atoms): 8 to 10 s each on 4 vCPUs (AMD EPYC).", "VASP, rVV10 relaxation, 2 runs (8 atoms): 2.5 min (96 k-points, 4 steps) and 2.9 min (240 k-points, 3 steps) on 16 vCPUs (AMD EPYC).", "VASP, rVV10 single point with band energies (8 atoms, 210 k-points, bands at 135 k-points): 3.0 min on 16 vCPUs (AMD EPYC).", "Together these used 3.3 vCPU-hours."]}}